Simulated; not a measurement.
{"formula": "Ag2CdGeTe2Se2", "space_group": "Fmm2", "property": "electronic permittivity and Born charges", "method": {"name": "HSE06 perturbation theory, with the ions held, on the structure from r²SCAN+rVV10", "program": "dft", "known_error": "In our tests of HSE06 on 19 crystals without moments, the electronic permittivity was typically 2% from the measured one, and at worst 35% too low."}, "notes": ["HSE06, or a U, can also open a gap in a crystal that is really a metal, and an insulator's response then doesn't apply to it.", "The structure's stability wasn't tested in HSE06.", "The remaining notes are on the crystal's structure and ground state.", "The ground state's two gaps alone don't show whether spin–orbit coupling has inverted the bands.", "r²SCAN+rVV10 puts Cu's and Ag's filled d levels too high, so such a compound's gap is typically 0.6 to 1.1 eV too narrow, and can close."], "caution": "Some of these results are doubtful; see the notes after them.", "values": {"electronic_permittivity": null, "refractive_index": null, "principal_refractive_indices": null, "birefringence": null, "reflectance_below_the_gap": null, "electronic_polarisability_Å3_per_formula_unit": null, "electronic_permittivity_tensor": null, "born_charges_e": null}, "structure": {"cell": {"a": 8.509, "b": 8.783, "c": 12.304}, "sites": [["Ag", "8b", 0.25, 0.25, 0], ["Cd", "4a", 0, 0, 0.228], ["Ge", "4a", 0, 0, 0.7314], ["Te", "8c", 0, 0.2349, 0.8582], ["Se", "8d", 0.2265, 0, 0.6141]], "relaxed_in": "r²SCAN+rVV10", "starting_structure": "a calculated one from the Open Quantum Materials Database"}, "ground_state": {"method": "r²SCAN+rVV10", "program": "dft", "energy_above_hull_meV_per_atom": 44, "magnetic_order": "none"}, "notes_on_the_results": {"notes": ["The numbers that follow are only as calculated, and are too unsure to count as results. The response to a field didn't converge with the k-points of our usual mesh, and no finer one was run.", "Electronic permittivity ε∞, with the ions held: 7.46 along a, 7.91 along b and 7.83 along c, with a mean of 7.73. Well below the gap and above the vibrations, the mean gives a refractive index of 2.781, and the birefringence is 0.080.", "Born charges in e, as means over directions: Ag +1.21, Cd +2.42 (principal values +1.65, +2.75 and +2.87), Ge +2.53, Te −1.55 (principal values −2.32, −1.49 and −0.85), Se −2.13 (principal values −3.10, −1.75 and −1.56).", "The crystal has no gap in r²SCAN+rVV10, and a separate run found one of 0.48 eV in HSE06. Band gap in HSE06, with spin–orbit coupling: 0.38 eV, against 0.48 eV without it.", "Where the gap without exact exchange is narrow or closed, as it is here, HSE06's electronic permittivity can be far off."]}, "run_times": {"this_property": ["HSE06 single point (8 atoms, 32 k-points): 26 s on 16 vCPUs (Intel Xeon).", "HSE06 DFPT permittivity and Born charges with their ground state (8 atoms, 32 k-points): 22 min on 16 vCPUs (Intel Xeon).", "Together these used 6.0 vCPU-hours."]}}